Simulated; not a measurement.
{"formula": "HoCo2In", "space_group": "Pmma", "property": "surface energy and work function", "of": {"face": "(1 0 0)", "termination": "half a plane of Co, with HoCoIn at 1.24 Å beneath it as cut"}, "method": {"name": "r²SCAN on a slab", "program": "our DFT code", "known_error": "In our r²SCAN tests on four faces of Fe and Ni, work functions were 0.25 to 1.0 eV too low, and Fe's mean surface energy matched measurement; other magnets' are untested."}, "notes": ["The slab was started in the crystal's magnetic order, and no other was tried at the face.", "The surface stress is rough: in our test on one face of a metal, it went from 0.8 to 1.9 N/m with the mesh and the thickness.", "The moments are sizes, for each element's outermost atoms, however deep those lie. Each is within a sphere whose radius is about 0.4 of its atom's shortest bond, so a change in that bond at the face changes the value by that alone.", "The cut leaves half of one plane on each side, and a face that ends in a whole plane can have very different values.", "The cut breaks 13.9 Co–Co (2.42 to 2.76 Å), 13.9 Ho–Co (2.89 to 3.14 Å), 13.9 Ho–In (3.21 Å), 3.5 Co–In (2.84 Å) and 3.5 In–In (3.26 Å) bonds per nm², for the two new faces together.", "The slab is bare and stoichiometric. A learned potential (PET-OMat) chose its cut and starting positions, from which r²SCAN relaxed it. A reconstruction may have been missed, and no other thickness was tried.", "The remaining notes are on the crystal's structure and ground state.", "Ho is calculated as trivalent, with its 4f electrons held in the core, so their moment and levels are left out. Its PAW file is pslibrary's, regenerated with an added f projector that was set by agreement with VASP.", "r²SCAN puts the magnetic metals Cr, Fe and Co too low in energy beside many of their compounds, so one that has been made can seem unstable, most of all where that element is among its competing phases.", "r²SCAN can give a metal moments that are too large, or that the real one lacks, and can choose the wrong order."], "caution": "The crystal's structure or ground state is in some doubt; see the notes after the results.", "structure": {"cell": {"a": 4.958, "b": 3.982, "c": 7.231}, "sites": [["Ho", "2e", 0.25, 0, 0.2882], ["Co", "2b", 0, 0.5, 0], ["Co", "2e", 0.25, 0, 0.9161], ["In", "2f", 0.25, 0.5, 0.6461]], "relaxed_in": "r²SCAN", "starting_structure": "a calculated one from the Materials Project", "slab": {"atoms": 48, "thickness_A": 14.9, "surface_cell": {"a": 3.98, "b": 14.46, "gamma": 90.0}}}, "values": {"surface_energy_J_per_m2": 1.51, "work_function_eV": 3.91, "tensile_surface_stress_averaged_over_directions_N_per_m": 2.1, "outer_atoms_move_out_from_slab_middle_A": {"Co": -0.19}, "moment_within_spheres_of_topmost_atoms_μB": {"Co": 2.02}, "their_moment_within_spheres_in_the_crystal_μB": {"Co": 1.89}}, "ground_state": {"method": "r²SCAN", "program": "our DFT code", "energy_above_hull_meV_per_atom": 4, "magnetic_order_without_4f_moments": "antiferromagnetic", "kind_of_order_is_decided_in_this_method": false}, "notes_on_the_results": {"notes": ["Another cut of this face gives 1.52 J/m², as the mean of its two sides.", "The remaining notes are on the crystal's structure and ground state.", "The magnetic order is undecided, since the lowest states are too close to rank with confidence."]}, "run_times": {"this_property": ["The learned potential PET-OMat, first guess at the structure, which DFT may not use (16 atoms): 7 s on 4 vCPUs (AMD EPYC).", "The learned potential PET-OMat, screening and relaxations of candidate slabs, 3 runs (at most 96 atoms): from 60 s (1 face) to 4.2 min (13 faces) on 16 vCPUs (AMD EPYC), summing to 7.2 min.", "Our DFT code, r²SCAN relaxation in a fixed cell, 4 runs (spin-polarised, cell with vacuum): from 53 s (16 atoms, 80 k-points, 4 steps) to 8.2 min (48 atoms, 30 k-points, 8 steps) on 16 vCPUs (AMD EPYC), summing to 17 min.", "Our DFT code, r²SCAN single point, 7 runs (spin-polarised): from 41 s (16 atoms, 770 k-points) to 12 min (48 atoms, 56 k-points, cell with vacuum) on 16 vCPUs (AMD EPYC), summing to 31 min.", "Together these used 15 vCPU-hours.", "These runs were for 4 cuts of its faces together."]}}